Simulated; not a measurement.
{"material": "amorphous SiO₂/largely crystalline HfO₂ with an oxide layer of 50% U and 50% Zr", "family": "dipole layers between amorphous silica and largely crystalline hafnia", "design": {"dopant": "U", "codopant": "Zr", "share": 50}, "added_cations_1e14_per_cm2": {"U": 3.63, "Zr": 3.63}, "method": "Learned potentials made this structure. NEP89 quenched the two films, and PET-MAD relaxed them, and then, with every mass set to 25 u, melted the middle of the stack at 5000 K, held it at 3200 K for 4.5 ps, cooled it to 1400 K in 9 ps and then to 100 K, and relaxed it. r²SCAN at 500 eV (PAW, Γ point, dipole correction) then relaxed it for up to 12 steps, towards 0.12 eV/Å. Atoms tagged 0 stayed where the potentials put them, and those tagged 2 moved as one body. The undoped stacks' and crystalline oxides' values were calculated beforehand in the DFT code, with the same PAW files. A threshold shift is the vacuum step of a blank, which is the same stack with a layer of HfO₂, less this stack's.", "check_against_measurements": "This method missed its check: for six elements, differences between mean shifts were 0.32 V off, where 0.25 was allowed and predicting no change gives 0.44. That supports a large change's direction, and not its size. The other quantities are unchecked. No measured shift was compared for U. No measured shift was compared for Zr.", "limits": "There is no silicon channel, gate metal or fixed charge, and the layer was put at the interface by hand. The potentials have no explicit long-range electrostatics. PET-MAD's energies favour large dipoles more than r²SCAN's do, so it probably exaggerates differences between layers. The slab's free faces can set its gap. The melt's height is fixed by an assumed volume for each oxide, which the added thickness mostly repeats.", "note": "This is one small glass. Its step scatters from glass to glass by 0.6 to 1.2 V, depending on the layer, so only the mean of many is a prediction. A state's shares are as the DFT code divides it among the atoms, and another division would give other shares.", "zero_of_the_shifts": "The blank only adds HfO₂ to HfO₂, which should shift nothing, yet its vacuum step lies 0.26 ± 0.05 V from that of the stack with no layer, for an unknown cause. So the zero of these shifts is unsure by about that much, and those from the blank were mostly more negative than the measured ones. This layer's mean shift is negative from the blank and positive from the stack with no layer, so the calculation doesn't show which way it moves a threshold.", "threshold_shift_of_all_cells_V": {"mean": -0.184, "standard_error": 0.067, "cells": 123, "mean_from_the_stack_with_no_layer": 0.084}, "r2SCAN": {"vacuum_step_hafnia_less_silica_eV": -0.719, "slab_gap_eV": 0.868, "highest_filled_state_shares": {"O": 0.96, "Si": 0.0, "Hf": 0.04, "U": 0.0, "Zr": 0.0}, "lowest_empty_state_shares": {"O": 0.12, "Si": 0.0, "Hf": 0.0, "U": 0.87, "Zr": 0.0}, "threshold_shift_V": -1.225, "largest_force_left_eV_per_angstrom": 0.209, "dopants": {"U": {"effective_coordination_number": 4.57, "oxygen_bond_angstrom": 2.017, "share_of_its_oxygens_on_Si": 0.29, "share_of_its_oxygens_on_Hf": 0.48}, "Zr": {"effective_coordination_number": 5.46, "oxygen_bond_angstrom": 2.088, "share_of_its_oxygens_on_Si": 0.18, "share_of_its_oxygens_on_Hf": 0.68}}, "Si_O_Si_bridges": 42, "oxygens_on_one_Si": 12, "O_O_bonds": 0}, "structure_from_the_learned_potentials": {"cell_angstrom": [10.5, 10.5, 30.0], "elements": "O O O O O Si Si O Si Si Si Si O O O O O O Si O O O Si O Si Si O Si Si O O O O O O Si O O O O Si O O O O Si Si Si O O O Si Si Si O O O O O O O Si O O O Si O O Si Si O O Hf Hf O Hf Hf O Hf O O O O O Hf O O O O Hf O O Hf Hf Hf Hf Hf O Hf O O Hf Hf O O O O O O O O Hf O O Hf O Hf O O O O O Hf O O Hf O O O O O Hf O O O O Hf O Hf O O O Hf O O U O Zr O O O O O Zr U O O O O O U O Zr O O O O Zr O O U O", "tags": "1110001010101101001111000100110001011100111010110101001111011100011100002121211222111211111221211111222121112222222222212111111221222111211212221111111111111111111111111111", "positions_angstrom": [[7.17, 0.677, 9.686], [0.997, 8.024, 9.443], [8.011, 7.895, 12.147], [3.056, 2.138, 5.405], [9.836, 2.84, 7.698], [6.588, 8.017, 8.654], [9.163, 9.047, 12.122], [6.633, 6.939, 7.45], [2.602, 8.228, 9.344], [5.746, 5.693, 6.962], [5.359, 7.634, 14.226], [9.728, 3.36, 6.143], [9.119, 9.862, 10.72], [1.048, 9.916, 14.528], [7.892, 8.933, 8.5], [0.362, 1.187, 12.502], [4.562, 0.267, 6.572], [6.863, 2.815, 7.638], [7.853, 6.749, 10.987], [2.013, 3.06, 11.691], [7.584, 2.62, 11.377], [6.585, 7.211, 10.074], [1.737, 2.535, 6.238], [1.404, 1.349, 7.315], [3.181, 6.99, 6.818], [0.23, 6.636, 9.83], [0.522, 5.616, 8.647], [4.098, 9.515, 7.439], [8.41, 3.787, 12.099], [7.458, 10.43, 19.132], [2.936, 9.624, 8.59], [5.341, 8.984, 8.328], [10.031, 4.957, 6.268], [9.945, 3.531, 11.668], [1.696, 6.51, 6.417], [0.57, 2.376, 11.389], [3.268, 8.228, 10.79], [3.515, 9.523, 13.137], [3.284, 7.019, 8.452], [5.412, 4.876, 8.324], [10.484, 0.42, 13.887], [0.472, 1.798, 9.856], [7.808, 5.254, 11.63], [1.871, 3.975, 7.007], [2.265, 7.231, 13.053], [6.883, 3.196, 6.043], [0.759, 6.862, 12.612], [2.857, 3.254, 13.082], [3.531, 8.483, 6.316], [10.496, 6.023, 13.75], [0.426, 2.668, 5.283], [3.441, 8.113, 12.368], [5.512, 3.273, 8.438], [0.095, 1.511, 8.27], [9.143, 6.836, 10.003], [0.075, 8.286, 12.241], [0.835, 6.046, 11.208], [9.11, 10.021, 13.457], [6.562, 4.777, 5.913], [5.694, 0.881, 11.955], [1.892, 4.01, 14.195], [8.428, 10.238, 9.284], [9.449, 0.382, 8.172], [4.343, 6.039, 6.238], [8.344, 2.953, 5.435], [6.447, 1.664, 10.767], [5.479, 2.671, 9.925], [3.973, 10.459, 15.618], [0.892, 5.282, 7.108], [4.426, 1.811, 6.196], [4.299, 2.592, 7.619], [5.72, 2.302, 5.348], [7.458, 1.838, 24.287], [0.565, 6.388, 20.767], [2.205, 0.695, 24.707], [9.162, 9.297, 19.111], [3.957, 1.845, 24.287], [2.171, 1.956, 16.581], [0.221, 1.203, 17.228], [2.202, 5.948, 24.715], [0.455, 3.098, 22.708], [9.205, 8.388, 24.656], [7.322, 0.618, 15.6], [0.609, 2.902, 18.315], [4.048, 6.592, 20.893], [5.71, 0.694, 24.71], [1.933, 10.114, 21.04], [4.051, 3.139, 18.492], [1.605, 7.027, 15.723], [9.486, 3.852, 19.292], [8.286, 7.468, 15.702], [0.452, 5.624, 22.9], [3.953, 7.098, 24.284], [0.6, 1.196, 20.905], [9.206, 9.756, 23.178], [2.229, 4.011, 19.218], [5.555, 9.588, 19.168], [5.207, 7.853, 19.966], [7.754, 6.083, 17.255], [7.758, 4.701, 18.74], [9.203, 5.946, 24.717], [0.454, 1.841, 24.287], [5.706, 9.759, 23.182], [2.36, 7.534, 20.445], [5.705, 5.95, 24.714], [3.726, 10.376, 18.859], [0.541, 5.266, 19.127], [9.19, 10.158, 21.072], [7.458, 0.373, 22.889], [5.704, 3.137, 24.662], [9.206, 3.133, 24.67], [2.204, 9.762, 23.178], [2.202, 8.389, 24.65], [0.454, 8.35, 22.697], [7.456, 7.095, 24.286], [0.454, 0.376, 22.892], [9.205, 4.505, 23.195], [7.464, 3.096, 22.708], [5.701, 8.391, 24.656], [5.786, 2.311, 14.63], [3.956, 8.35, 22.698], [9.311, 2.214, 20.432], [4.763, 0.497, 13.7], [6.102, 9.088, 14.282], [1.64, 10.035, 17.176], [5.726, 4.285, 19.229], [3.79, 5.533, 19.124], [7.46, 8.345, 22.7], [3.954, 5.623, 22.901], [7.11, 4.201, 16.029], [3.958, 0.376, 22.894], [5.705, 4.511, 23.192], [2.207, 3.136, 24.662], [5.506, 5.028, 21.023], [9.484, 4.969, 21.035], [6.478, 2.595, 19.914], [0.453, 7.097, 24.284], [4.352, 4.752, 15.592], [1.996, 9.178, 19.205], [9.204, 0.69, 24.708], [5.833, 10.339, 21.059], [7.457, 5.622, 22.9], [2.202, 4.509, 23.191], [3.957, 3.098, 22.705], [4.249, 4.105, 12.898], [0.851, 5.208, 15.556], [5.78, 5.882, 17.634], [2.457, 8.98, 15.696], [5.624, 1.169, 17.57], [4.188, 7.599, 15.362], [6.176, 8.967, 17.202], [8.924, 2.34, 17.333], [2.197, 5.074, 21.098], [7.434, 1.14, 20.8], [5.783, 4.32, 14.369], [6.307, 6.332, 14.466], [4.825, 7.354, 12.714], [3.298, 1.792, 13.605], [8.111, 3.631, 13.693], [0.342, 0.238, 19.095], [3.885, 1.435, 17.179], [10.021, 1.491, 15.072], [3.815, 6.262, 17.109], [8.234, 7.65, 18.366], [9.372, 9.981, 17.144], [2.228, 4.87, 17.111], [1.979, 2.453, 20.419], [8.112, 2.479, 15.575], [9.64, 5.194, 16.577], [3.002, 7.989, 17.714], [7.698, 9.265, 15.928], [0.162, 8.052, 19.585]]}, "structure_after_r2SCAN": {"cell_angstrom": [10.5, 10.5, 30.0], "elements": "O O O O O Si Si O Si Si Si Si O O O O O O Si O O O Si O Si Si O Si Si O O O O O O Si O O O O Si O O O O Si Si Si O O O Si Si Si O O O O O O O Si O O O Si O O Si Si O O Hf Hf O Hf Hf O Hf O O O O O Hf O O O O Hf O O Hf Hf Hf Hf Hf O Hf O O Hf Hf O O O O O O O O Hf O O Hf O Hf O O O O O Hf O O Hf O O O O O Hf O O O O Hf O Hf O O O Hf O O U O Zr O O O O O Zr U O O O O O U O Zr O O O O Zr O O U O", "tags": "1110001010101101001111000100110001011100111010110101001111011100011100002121211222111211111221211111222121112222222222212111111221222111211212221111111111111111111111111111", "positions_angstrom": [[7.182, 0.643, 9.666], [1.021, 8.058, 9.425], [8.15, 7.972, 12.137], [3.056, 2.138, 5.405], [9.836, 2.84, 7.698], [6.588, 8.017, 8.654], [9.323, 9.103, 12.09], [6.633, 6.939, 7.45], [2.627, 8.235, 9.344], [5.746, 5.693, 6.962], [5.694, 7.713, 14.071], [9.728, 3.36, 6.143], [9.22, 9.891, 10.683], [1.295, 10.09, 14.352], [7.892, 8.933, 8.5], [0.485, 1.319, 12.346], [4.562, 0.267, 6.572], [6.863, 2.815, 7.638], [7.912, 6.836, 10.979], [2.073, 3.273, 11.514], [7.771, 2.736, 11.066], [6.618, 7.262, 10.095], [1.737, 2.535, 6.238], [1.404, 1.349, 7.315], [3.181, 6.99, 6.818], [0.27, 6.669, 9.801], [0.522, 5.616, 8.647], [4.098, 9.515, 7.439], [8.464, 3.868, 11.961], [7.899, 10.682, 18.905], [2.936, 9.624, 8.59], [5.341, 8.984, 8.328], [10.031, 4.957, 6.268], [10.03, 3.679, 11.638], [1.696, 6.51, 6.417], [0.648, 2.538, 11.281], [3.323, 8.257, 10.776], [3.649, 9.506, 13.144], [3.284, 7.019, 8.452], [5.412, 4.876, 8.324], [10.725, 0.593, 13.758], [0.503, 1.88, 9.807], [7.837, 5.342, 11.6], [1.871, 3.975, 7.007], [2.46, 7.184, 13.005], [6.883, 3.196, 6.043], [0.931, 6.902, 12.552], [2.942, 3.306, 12.896], [3.531, 8.483, 6.316], [10.704, 6.021, 13.697], [0.426, 2.668, 5.283], [3.62, 8.116, 12.332], [5.512, 3.273, 8.438], [0.095, 1.511, 8.27], [9.193, 6.892, 9.992], [0.23, 8.33, 12.244], [0.932, 6.094, 11.158], [9.329, 10.143, 13.396], [6.562, 4.777, 5.913], [5.945, 1.05, 12.005], [2.049, 4.019, 14.091], [8.45, 10.226, 9.274], [9.449, 0.382, 8.172], [4.343, 6.039, 6.238], [8.344, 2.953, 5.435], [6.566, 1.732, 10.697], [5.483, 2.666, 9.922], [4.269, 10.542, 15.495], [0.892, 5.282, 7.108], [4.426, 1.811, 6.196], [4.299, 2.592, 7.619], [5.72, 2.302, 5.348], [7.91, 2.079, 24.002], [0.986, 6.634, 20.497], [2.657, 0.936, 24.421], [9.57, 9.55, 18.848], [4.409, 2.086, 24.002], [2.619, 2.101, 16.364], [0.677, 1.404, 16.997], [2.654, 6.189, 24.429], [0.907, 3.339, 22.423], [9.657, 8.629, 24.371], [7.673, 1.084, 15.239], [1.013, 3.263, 17.86], [4.489, 6.859, 20.64], [6.162, 0.935, 24.425], [2.382, 10.388, 20.749], [4.488, 3.429, 18.162], [1.59, 7.25, 15.594], [9.897, 4.092, 19.019], [8.588, 7.83, 15.47], [0.904, 5.864, 22.615], [4.405, 7.339, 23.999], [0.999, 1.44, 20.664], [9.658, 9.997, 22.892], [2.642, 4.279, 18.922], [5.974, 9.903, 18.925], [5.572, 8.136, 19.628], [8.147, 6.431, 17.011], [8.188, 4.956, 18.428], [9.655, 6.187, 24.432], [0.906, 2.082, 24.002], [6.158, 10.0, 22.896], [2.788, 7.763, 20.161], [6.157, 6.191, 24.428], [4.114, 10.612, 18.522], [0.934, 5.549, 18.801], [9.645, 10.431, 20.801], [7.91, 0.614, 22.604], [6.156, 3.378, 24.376], [9.658, 3.374, 24.384], [2.656, 10.003, 22.893], [2.654, 8.63, 24.365], [0.906, 8.59, 22.412], [7.908, 7.336, 24.001], [0.906, 0.617, 22.606], [9.657, 4.746, 22.91], [7.916, 3.337, 22.423], [6.153, 8.632, 24.371], [5.318, 2.391, 14.725], [4.408, 8.591, 22.413], [9.752, 2.48, 20.181], [4.788, 0.648, 13.58], [6.41, 9.189, 14.108], [1.904, 10.168, 16.944], [6.186, 4.524, 18.962], [4.224, 5.773, 18.868], [7.912, 8.586, 22.415], [4.406, 5.864, 22.616], [7.024, 4.079, 15.926], [4.41, 0.617, 22.609], [6.157, 4.752, 22.907], [2.659, 3.377, 24.376], [5.969, 5.312, 20.724], [9.92, 5.216, 20.743], [6.927, 2.857, 19.644], [0.905, 7.338, 23.998], [4.525, 5.052, 15.339], [2.388, 9.41, 18.969], [9.656, 0.93, 24.422], [6.246, 10.629, 20.78], [7.909, 5.863, 22.615], [2.654, 4.75, 22.905], [4.409, 3.339, 22.42], [4.369, 4.113, 12.768], [1.15, 5.367, 15.454], [6.224, 6.196, 17.363], [2.73, 9.124, 15.484], [6.087, 1.33, 17.407], [4.474, 7.74, 15.163], [6.658, 9.202, 16.951], [9.303, 2.448, 17.332], [2.615, 5.308, 20.795], [7.891, 1.413, 20.561], [5.892, 4.336, 14.236], [6.594, 6.376, 14.334], [5.058, 7.427, 12.588], [3.242, 1.758, 13.218], [8.05, 3.631, 13.527], [0.722, 0.506, 18.839], [4.38, 1.68, 16.91], [10.379, 1.724, 14.916], [4.274, 6.539, 16.937], [8.696, 7.828, 18.212], [9.683, 10.215, 16.844], [2.601, 5.196, 16.842], [2.322, 2.699, 20.018], [8.62, 2.869, 15.603], [9.667, 5.032, 16.09], [3.314, 8.19, 17.424], [8.025, 9.672, 15.586], [0.579, 8.324, 19.356]]}, "run_times": ["melt and quench of 2 cells with the learned potential PET-MAD, 64 runs (172 atoms): 4,223 to 6,069 s each on 4 vCPUs (AMD EPYC).", "r²SCAN relaxation, 127 runs (172 atoms): 439 to 5,403 s each on 16 vCPUs (AMD EPYC, Intel Xeon).", "HSE06 single point, 4 runs (172 atoms): 706 to 1,193 s each on 16 vCPUs (AMD EPYC, Intel Xeon)."]}